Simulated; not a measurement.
{"series": "Grain boundaries in Cu (fcc): twist on (001)", "what_changes": "the twist angle", "about": "These values are gathered from the members' own records, and the series may have further members that aren't given here. A pair of members is compared in the methods that have both. The methods disagree on it if two put it in opposite orders, each by more than any stated margin, and it's otherwise too close to tell if one is within that margin. Signs are counted likewise. A percentage is null where the mean size is within the margin. Agreement between methods doesn't show that they're right.", "quantities": [{"quantity": "the boundary's energy, in J/m²", "methods_and_checks": ["DFT at 0 K in the DFT code, on the lowest form that a search with potentials found, but for any that was set aside. r²SCAN relaxed it, and PBEsol and RPBE are single points, scaled to their own bulk volumes. The parted faces keep the boundary's repeat, with no larger reconstruction, and may keep part of the boundary. This sort missed its lab check, of clean boundaries in metals. The median of three of our higher-energy boundaries stood for a polycrystal. The energies were measured hot, and ours are at 0 K. Works of separation are unchecked."], "members": [{"member": "22.6°, Σ13 (001) twist boundary", "r²SCAN": 0.747, "PBEsol": 0.773, "RPBE": 0.61}, {"member": "36.9°, Σ5 (001) twist boundary", "r²SCAN": 0.824, "PBEsol": 0.859, "RPBE": 0.67}], "agreement": {"margin": 0.02, "all methods": {"on_each_member's_sign": {"agree": 2, "disagree": 0}, "on_each_pair's_order": {"agree": 1, "disagree": 0}}, "PBEsol against r²SCAN": {"on_each_member's_sign": {"agree": 2, "disagree": 0}, "on_each_pair's_order": {"agree": 1, "disagree": 0}, "mean_difference": 0.0305, "mean_absolute_difference_as_percent_of_the_mean_size": 3.9, "mean_absolute_difference_in_changes_between_members_as_percent_of_their_mean_size": 11.7}, "RPBE against r²SCAN": {"on_each_member's_sign": {"agree": 2, "disagree": 0}, "on_each_pair's_order": {"agree": 1, "disagree": 0}, "mean_difference": -0.145, "mean_absolute_difference_as_percent_of_the_mean_size": 18.5, "mean_absolute_difference_in_changes_between_members_as_percent_of_their_mean_size": 22.1}}}, {"quantity": "the work of separation, in J/m²", "methods_and_checks": ["DFT at 0 K in the DFT code, on the lowest form that a search with potentials found, but for any that was set aside. r²SCAN relaxed it, and PBEsol and RPBE are single points, scaled to their own bulk volumes. The parted faces keep the boundary's repeat, with no larger reconstruction, and may keep part of the boundary. This sort missed its lab check, of clean boundaries in metals. The median of three of our higher-energy boundaries stood for a polycrystal. The energies were measured hot, and ours are at 0 K. Works of separation are unchecked."], "members": [{"member": "22.6°, Σ13 (001) twist boundary", "r²SCAN": 2.76, "PBEsol": 2.9, "RPBE": 1.92}, {"member": "36.9°, Σ5 (001) twist boundary", "r²SCAN": 2.66, "PBEsol": 2.8, "RPBE": 1.84}], "agreement": {"margin": 0.04, "all methods": {"on_each_member's_sign": {"agree": 2, "disagree": 0}, "on_each_pair's_order": {"agree": 1, "disagree": 0}}, "PBEsol against r²SCAN": {"on_each_member's_sign": {"agree": 2, "disagree": 0}, "on_each_pair's_order": {"agree": 1, "disagree": 0}, "mean_difference": 0.14, "mean_absolute_difference_as_percent_of_the_mean_size": 5.2, "mean_absolute_difference_in_changes_between_members_as_percent_of_their_mean_size": 0.0}, "RPBE against r²SCAN": {"on_each_member's_sign": {"agree": 2, "disagree": 0}, "on_each_pair's_order": {"agree": 1, "disagree": 0}, "mean_difference": -0.83, "mean_absolute_difference_as_percent_of_the_mean_size": 30.6, "mean_absolute_difference_in_changes_between_members_as_percent_of_their_mean_size": 20.0}}}, {"quantity": "the excess volume, in Å³/Å²", "methods_and_checks": ["DFT at 0 K in the DFT code, on the lowest form that a search with potentials found, but for any that was set aside. r²SCAN relaxed it, and PBEsol and RPBE are single points, scaled to their own bulk volumes. The parted faces keep the boundary's repeat, with no larger reconstruction, and may keep part of the boundary. This sort missed its lab check, of clean boundaries in metals. The median of three of our higher-energy boundaries stood for a polycrystal. The energies were measured hot, and ours are at 0 K. Works of separation are unchecked."], "members": [{"member": "22.6°, Σ13 (001) twist boundary", "r²SCAN": 0.25}, {"member": "36.9°, Σ5 (001) twist boundary", "r²SCAN": 0.3}]}]}